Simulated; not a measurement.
{"formula": "YNi2P2", "space_group": "I4/mmm", "property": "plasma frequency and Fermi velocity", "method": {"name": "r²SCAN", "program": "The DFT code and BoltzTraP2 26.3.1", "known_error": "In our tests on 28 metals, its plasma frequencies missed the measured ones by 13% in the median and were mostly too high, most of all in the magnets Fe and FeSn, at 1.7 and 2.6 times the measured."}, "notes": ["BoltzTraP2 interpolated the bands from 264 irreducible k-points. The sums over the Fermi surface are at 300 K, without spin–orbit coupling. The plasma frequency is Drude's, unscreened. All electrons are taken to have one mean free path λ, which isn't calculated. Correlations that make electrons heavier are left out."], "structure": {"cell": {"a": 3.864, "c": 9.327}, "sites": [["Y", "2a", 0, 0, 0], ["Ni", "4d", 0, 0.5, 0.25], ["P", "4e", 0, 0, 0.3757]], "relaxed_in": "r²SCAN", "starting_structure": "a calculated one from the Materials Project"}, "values": {"plasma_frequency_eV": 4.18, "rms_fermi_velocity_1e5_m_per_s": 5.45, "resistivity_times_mean_free_path_1e-16_ohm_m2": 15.9, "lowest_plasma_frequency_eV": 3.99, "highest_plasma_frequency_eV": 4.52, "resistivity_times_mean_free_path_along_best_axis_1e-16_ohm_m2": 13.3, "resistivity_times_mean_free_path_along_worst_axis_1e-16_ohm_m2": 17.6}, "ground_state": {"method": "r²SCAN", "program": "dft", "energy_above_hull_meV_per_atom": 0, "magnetic_order": "none"}, "notes_on_the_results": {"notes": ["The plasma frequency is 3.99 eV in the ab plane and 4.52 along c, with a root mean square of 4.18.", "The resistivity times λ is 17.6 × 10⁻¹⁶ Ω m² in the ab plane and 13.3 along c, with a harmonic mean of 15.9."]}, "run_times": {"this_property": ["r²SCAN single point with band energies, 3 runs (5 atoms, 600 k-points): from 7 s (bands at 264 k-points) to 15 s (bands at 320 k-points) on 4 vCPUs, summing to 34 s.", "BoltzTraP2, band interpolation and Boltzmann transport, 2 runs (5 atoms, 3 bands): 3 s (108 irreducible k-points) and 3 s (264 irreducible k-points) on 4 vCPUs (AMD EPYC).", "Together these used 2.7 vCPU-minutes."]}}